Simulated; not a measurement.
{"formula": "Mg2CoIn8", "space_group": "P4/mmm", "property": "orbital make-up of the electronic states", "method": {"name": "r²SCAN, with Löwdin's projections of the states", "program": "our DFT code", "known_error": "In our tests on 61 crystals, our DFT code and VASP agreed within 0.05 eV on a centre and 1 point on a share nine times in ten, but another choice of orbitals often changes a share by 10 to 60% of itself, and typically moves a centre by 0.1 eV, or by 0.3 for an early metal's d and 0.7 for a metal's p."}, "notes": ["Our DFT code projects the states on free atoms' orbitals, made orthogonal by Löwdin's method, and our own script averages over energy, so counts and shares are approximate.", "A shell's centre is the mean energy of the middle 80% of its filled states, over all its element's atoms, and its marks are the means around their 10% and 90% points. Its count includes its share of the bonds, so a formally empty shell has one too.", "Energies are from the Fermi level, and states are counted down to −12 eV, or −17 for In 5s and In 5p. A shell may have gaps between its marks, so its centre is a mean and needn't be a level. Weight in a distant band can pull a mark far out, and the centre too.", "Densities of states are of both spins, and are converged to about 5%, except beside narrow peaks and in dips. Those at the Fermi level are averaged over about 0.1 eV, so beside a steep edge they take in its tail.", "The rest of the states lies in shells that aren't named, such as most elements' outer s, or in no orbital, as between the atoms. Most metals' empty p shells aren't projected on, so their neighbours' counts and shares take in part of that weight.", "These states are calculated without spin–orbit coupling, which would split In 5p.", "The remaining notes are on the crystal's structure and ground state.", "r²SCAN puts the magnetic metals Cr, Fe and Co too low in energy beside many of their compounds, so one that has been made can seem unstable, most of all where that element is among its competing phases.", "r²SCAN can give a metal moments that are too large, or that the real one lacks, and can choose the wrong order."], "values": {"filled_shells": {"Co 3d": {"electrons_per_atom": 8.0, "centre_eV": -1.49, "lower_mark_eV": -2.9, "upper_mark_eV": -0.5}, "In 5s": {"electrons_per_atom": 1.2, "centre_eV": -5.3, "lower_mark_eV": -8.8, "upper_mark_eV": -1.3}, "In 5p": {"electrons_per_atom": 2.1, "centre_eV": -3.5, "lower_mark_eV": -7.7, "upper_mark_eV": -0.7}}, "states_at_the_fermi_level_per_eV_per_atom": 0.4, "mean_states_per_eV_per_atom_in_ranges_from_the_fermi_level": {"−1.5 to 0 eV": 0.61, "−0.3 to 0 eV": 0.42, "0 to 0.3 eV": 0.41, "0 to 1.5 eV": 0.44}, "shares_at_the_fermi_level_percent": {"In 5p": 49, "Co 3d": 22, "In 5s": 18, "the rest": 12}, "states_at_the_fermi_level_per_eV_per_atom_of_its_element": {"Co 3d": 0.95, "In 5s": 0.098, "In 5p": 0.27}}, "structure": {"cell": {"a": 4.475, "c": 12.478}, "sites": [["Mg", "2g", 0, 0, 0.3067], ["Co", "1a", 0, 0, 0], ["In", "2e", 0, 0.5, 0.5], ["In", "2h", 0.5, 0.5, 0.3059], ["In", "4i", 0, 0.5, 0.1198]], "relaxed_in": "r²SCAN", "starting_structure": "a calculated one from the Alexandria database"}, "ground_state": {"method": "r²SCAN", "program": "our DFT code", "energy_above_hull_meV_per_atom": 50, "magnetic_order": "antiferromagnetic"}, "notes_on_the_results": {"notes": ["Within 1.5 eV of the Fermi level the density of states, per eV and atom and averaged over about 0.1 eV, is highest (0.81) at −1.20 eV. Within 1.5 eV of the Fermi level it is lowest (0.39) at +0.05 eV."]}, "run_times": {"this_property": ["Our DFT code, r²SCAN single point with density of states (22 atoms, 108 k-points, 726-point k-mesh for the density of states, spin-polarised): 70 s on 16 vCPUs (AMD EPYC)."]}}